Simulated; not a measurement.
{"formula": "GaAl3N4", "space_group": "P-43m", "property": "point defect", "of": {"defect": "Mg on Ga's site"}, "method": {"name": "DD-RSH-CAM supercell at one k-point, with the atoms held where r²SCAN left them after a search in PBEsol, and corrected for its size", "program": "VASP 6.6.1, with our DFT code for the band gap and the permittivities, and pydefect 0.10.1 for the correction", "known_error": "Four deep acceptors' levels were 0.4 to 1.2 eV deeper than measured."}, "notes": ["Charges from +1 to −1 were calculated, in a supercell of 72 atoms whose images lie 9.8 Å apart. There, at one mean-value k-point, away from Γ, VASP relaxed seven defect structures with PBEsol, and then, with r²SCAN, the best at each charge that the defect held. A relaxation stops, often at its first step in the second functional, once it is predicted to gain under 4 meV more in the first or 8 meV in the second, and that gain is counted. One that runs out of steps may have up to 50 meV left. The size correction (after Kumagai and Oba) uses a static permittivity of 8.4.", "Only the nearest neighbours are listed, so longer bonds may be left out.", "The remaining notes are on the crystal's structure and ground state.", "The gap in r²SCAN is typically 20 to 30% too narrow, by our tests."], "caution": "The crystal's structure or ground state is in some doubt; see the notes after the results.", "values": {"host_band_gap_eV": 5.49, "stable_charges": [0, -1], "further_charges_may_be_stable": true, "transition_levels": [{"charges": "0/-1", "above_valence_band_eV": 1.37, "below_conduction_band_eV": 4.12}]}, "structure": {"cell": {"a": 4.401}, "sites": [["Ga", "1a", 0, 0, 0], ["Al", "3c", 0, 0.5, 0.5], ["N", "4e", 0.2555, 0.2555, 0.2555]], "relaxed_in": "r²SCAN", "starting_structure": "a calculated one from the Open Quantum Materials Database"}, "ground_state": {"method": "r²SCAN", "program": "our DFT code", "energy_above_hull_meV_per_atom": 20, "magnetic_order": "none"}, "notes_on_the_results": {"notes": ["VASP then ran DD-RSH-CAM on three of the defect's structures and on the perfect cell, with the atoms held. Those are the states that were stable in r²SCAN or might become so, and the hybrid hasn't tested any other charge. The valence-band top is the perfect cell's highest level, moved by r²SCAN's step from its k-point to the true top, and the gap of 5.5 eV is DD-RSH-CAM's by our DFT code. DD-RSH-CAM's share of exact exchange falls from 100% at short range to 22% at long range, which is the inverse of the crystal's electronic permittivity, and is half way between at 0.3 Å.", "As the Fermi level rises through the gap, the defect's charge goes from 0 to −1. (0/−1) lies 1.37 eV above the valence-band top and 4.12 eV below the conduction-band bottom. No positive state was found to be stable in the gap (but no starting structure put a second hole into the first one's distortion).", "Counting from the valence-band top, the study from r²SCAN's energies, in HSE06's gap of 4.6 eV, has (0/−1) at 1.13 eV. That puts (0/−1) 3.50 eV below HSE06's conduction-band bottom. That study's energy at a charge of 0 isn't plain r²SCAN's, whose self-interaction tends to spread a carrier. The trapped hole's energy is taken from its orbital, as calculated in the same structure without that carrier.", "At a charge of −1, it has 4 N at 2.03 Å, where Ga had 4 N at 1.95 Å. At a charge of 0, with one unpaired electron and 64% of the atoms' spin on one N, it has 4 N at 2.00 to 2.16 Å, where Ga had 4 N at 1.95 Å.", "With self-interaction taken out, the study in r²SCAN traps a hole 1.13 eV from the valence-band top, at a charge of 0. Methods can differ by half an eV or more on such a carrier, even on one structure.", "The remaining notes are on the crystal's structure and ground state.", "Another structure of this formula, one from Alexandria in space group Pmn2_1, lies 18 meV per atom below the crystal."]}, "run_times": {"this_property": ["Our DFT code, r²SCAN DFPT permittivity and Born charges with their ground state (8 atoms, 5×5×5 k-mesh, further k-points of its own for the field's response): 10 s on 4 vCPUs (AMD EPYC).", "Our DFT code, RPA@r²SCAN dielectric matrix at one q-point with its ground state (8 atoms, 4 k-points, 765 empty bands, 150 eV screening cutoff): 6 s on 4 vCPUs (AMD EPYC).", "Our DFT code, DD-RSH-CAM single point (8 atoms, 54 k-points): 8 s on 16 vCPUs (AMD EPYC).", "Our DFT code, DD-RSH-CAM's screened stand-in single point with band energies (8 atoms, 54 k-points, bands at 1 k-point): 11 s on 16 vCPUs (AMD EPYC).", "Our DFT code, r²SCAN single point (8 atoms, 5×5×5 k-mesh): 5 s on 4 vCPUs (AMD EPYC).", "Our DFT code, HSE06 single point with band energies (8 atoms, 54 k-points, bands at 1 k-point): 8 s on 16 vCPUs (AMD EPYC).", "Our DFT code, r²SCAN single point with band energies (8 atoms, 256 k-points, bands at 4 k-points): 6 s on 4 vCPUs (AMD EPYC).", "Our DFT code, r²SCAN DFPT Γ-point phonons, permittivity and Born charges with their ground state (8 atoms, 5×5×5 k-mesh, further k-points of its own for the field's response): 20 s on 4 vCPUs (AMD EPYC).", "pydefect, finite-size charge corrections, 10 runs: 3 to 5 s each on 4 vCPUs, summing to 32 s.", "Its runs, timed or not, include those on the perfect crystal, and the semilocal search for the defect's structures."]}}